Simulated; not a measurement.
{"formula": "MgAu7Ga2Bi2", "space_group": "C2/m", "property": "Bader charges", "method": {"name": "r²SCAN, with Bader's analysis of the density", "program": "our DFT code", "known_error": "In our tests on over 100 crystals, our DFT code's and VASP's mean charges of an element differed by 0.01 e in the median, and by about 0.3 e at most, in perchlorates, where our DFT code's match a calculation with all the electrons."}, "notes": ["Sites are numbered by element in the order of the structure's list, and are given only where an element's atoms differ by 0.05 e or more.", "A Bader charge is not an oxidation state: in a salt it's usually smaller, and in an alloy it also counts how the atoms share the space.", "Our own script averages the atoms' charges, and gives any maximum of the density on a bond between two like atoms of a non-metal or metalloid to those atoms.", "Electrons between the atoms, as in an electride, count as an atom's unless the density has a maximum there.", "The values leave out spin–orbit coupling."], "values": {"mean_charges_e": {"Mg": 1.65, "Au": -0.58, "Ga": 0.65, "Bi": 0.55}, "charges_of_unlike_sites_e": {"Au1": -0.57, "Au2": -0.67, "Au3": -0.54}, "mean_basin_volumes_Å3": {"Mg": 5.7, "Au": 23.0, "Ga": 15.8, "Bi": 26.5}}, "structure": {"cell": {"a": 5.916, "b": 5.872, "c": 14.544, "beta": 95.13}, "sites": [["Mg", "2a", 0, 0, 0], ["Au", "2b", 0, 0.5, 0], ["Au", "4i", 0.365, 0, 0.5795], ["Au", "8j", 0.2187, 0.2504, 0.8598], ["Ga", "4i", 0.4439, 0, 0.7509], ["Bi", "4i", 0.1234, 0, 0.3974]], "relaxed_in": "r²SCAN", "starting_structure": "a calculated one from the Alexandria database"}, "ground_state": {"method": "r²SCAN", "program": "our DFT code", "energy_above_hull_meV_per_atom": 74, "magnetic_order": "none"}, "run_times": {"this_property": ["Our DFT code, r²SCAN single point with Bader charges (12 atoms, 392 k-points): 36 s on 16 vCPUs (Intel Xeon)."]}}